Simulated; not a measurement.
{"formula": "Pt2AuZn7", "space_group": "P3m1", "property": "orbital make-up of the electronic states", "method": {"name": "r²SCAN, with Löwdin's projections of the states", "program": "our DFT code", "known_error": "In our tests on 61 crystals, our DFT code and VASP agreed within 0.05 eV on a centre and 1 point on a share nine times in ten, but another choice of orbitals often changes a share by 10 to 60% of itself, and typically moves a centre by 0.1 eV, or by 0.3 for an early metal's d and 0.7 for a metal's p."}, "notes": ["Our DFT code projects the states on free atoms' orbitals, made orthogonal by Löwdin's method, and our own script averages over energy, so counts and shares are approximate.", "A shell's centre is the mean energy of the middle 80% of its filled states, over all its element's atoms, and its marks are the means around their 10% and 90% points. Its count includes its share of the bonds, so a formally empty shell has one too.", "In our tests against measurement (in arXiv:1505.05245 and arXiv:2007.11150), r²SCAN put the d states of Zn and Cd 1.6 to 3.2 eV too high.", "Energies are from the Fermi level, and states are counted down to −12 eV, or −17 for Zn 3d. A shell may have gaps between its marks, so its centre is a mean and needn't be a level. Weight in a distant band can pull a mark far out, and the centre too.", "Densities of states are of both spins, and are converged to about 5%, except beside narrow peaks and in dips. Those at the Fermi level are averaged over about 0.1 eV, so beside a steep edge they take in its tail.", "These states are calculated without spin–orbit coupling, which would split Au 5d and Pt 5d."], "caution": "Some of these results are doubtful; see the notes after them.", "structure": {"cell": {"a": 4.277, "c": 10.272}, "sites": [["Pt", "1a", 0, 0, 0], ["Pt", "1b", "1/3", "2/3", 0.344], ["Au", "1c", "2/3", "1/3", 0.6653], ["Zn", "1a", 0, 0, 0.2411], ["Zn", "1a", 0, 0, 0.4923], ["Zn", "1a", 0, 0, 0.7578], ["Zn", "1b", "1/3", "2/3", 0.0866], ["Zn", "1b", "1/3", "2/3", 0.5971], ["Zn", "1c", "2/3", "1/3", 0.3777], ["Zn", "1c", "2/3", "1/3", 0.9276]], "relaxed_in": "r²SCAN", "starting_structure": "a calculated one from the Alexandria database"}, "values": {"filled_shells": {"Pt 5d": {"electrons_per_atom": 9.4, "centre_eV": -3.44, "lower_mark_eV": -5.9, "upper_mark_eV": -2.2}, "Au 5d": {"electrons_per_atom": 9.8, "centre_eV": -5.33, "lower_mark_eV": -7.4, "upper_mark_eV": -4.1}, "Zn 3d": {"electrons_per_atom": 10.0, "centre_eV": -7.46, "lower_mark_eV": -8.2, "upper_mark_eV": -6.6}}, "states_at_the_fermi_level_per_eV_per_atom": 0.28, "mean_states_per_eV_per_atom_in_ranges_from_the_fermi_level": {"−1.5 to 0 eV": 0.3, "−0.3 to 0 eV": 0.27, "0 to 0.3 eV": 0.28, "0 to 1.5 eV": 0.28}, "shares_at_the_fermi_level_percent": {"Pt 5d": 12, "Au 5d": 2, "Zn 3d": 2, "the rest": 84}, "states_at_the_fermi_level_per_eV_per_atom_of_its_element": {"Pt 5d": 0.17, "Au 5d": 0.053, "Zn 3d": 0.007}}, "ground_state": {"method": "r²SCAN", "program": "our DFT code", "energy_above_hull_meV_per_atom": 89, "magnetic_order": "none"}, "notes_on_the_results": {"notes": ["Within 1.5 eV of the Fermi level the density of states, per eV and atom and averaged over about 0.1 eV, is highest (0.37) at −0.50 eV. Within 1.5 eV of the Fermi level it is lowest (0.21) at the upper end of that range.", "The rest of the states lies in shells that aren't named, such as most elements' outer s, or in no orbital, as between the atoms. At the Fermi level it is so large that the named shells are a poor description. Most metals' empty p shells aren't projected on, so their neighbours' counts and shares take in part of that weight."]}, "run_times": {"this_property": ["Our DFT code, r²SCAN single point with density of states (10 atoms, 400 k-points, 2,268-point k-mesh for the density of states): 26 s on 16 vCPUs (AMD EPYC)."]}}